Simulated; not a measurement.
{"material": "amorphous Si₇₁K₂₉ oxide", "family": "silicate glasses and oxynitrides", "design": {"base": "Si", "second": "K", "second_percent": 29, "third": null, "third_percent": 0, "fourth": null, "fourth_percent": 0, "nitrogen": 0}, "nominal_atomic_percent": {"K": 11.31, "O": 61.01, "Si": 27.68}, "method": "One cell of this glass, which learned potentials quenched from the melt and DFT then relaxed. One cell's values scatter about the glass's. Springs kept the hot anions from pairing. So fast a quench leaves more disorder than a real glass has, and the composition may really crystallise or unmix. VASP then calculated the cells in r²SCAN+rVV10 at one k-point, without spin. A cell counts as relaxed if no force is over 0.15 eV/Å. A learned potential proposes how the ions follow a strain or a field, and directions in which it slides are pinned. That can leave one cell's modulus a fifth too high. The moduli are Voigt's averages, an upper bound. Neighbours are counted within 1.32 times the cation's usual distance to its three nearest anions, and their means are over the cations. The mean bond length averages each kind of bond's median. The formation energy is from the elements' crystals and molecules, whose runs had their own cutoff and k-meshes, with no correction. The electrons' responses are plain r²SCAN's. The spectrum is of independent electrons on a finer mesh, with the empty bands raised by HSE06's shift. Tauc's line is fitted where α is 30,000 to 200,000 per cm, and no gap is given where it ends well below the cells' lowest transitions. The index is at 633 nm, from ε∞ in a finite field, with that spectrum's dispersion.", "check_against_measurements": {"summary": "Against measurements on dense films and bulk glasses of oxides and oxynitrides, this method's mean error, and its root-mean-square error in a change, were: density 1% low and 5% (45 cases); Young's modulus 18% low and 21% (29 cases); index 1% high and 3% (34 cases); dielectric constant κ 3% low and 37% (76 cases); Tauc gap 13% low and 23% (31 cases, and 1 with no value). Over amorphous materials of all sorts, they were 1% high and 2% for 50 bond lengths, and 1% high and 13% for 53 coordination numbers. No formation energy or thermal conductivity was compared.", "properties": {"density": {"bar": "met", "least_change_taken_as_resolved": "12%"}, "Young's modulus": {"bar": "missed, with an error in a change of 21% (23% among films), against a bar of 11% and 64% for predicting no change", "least_change_taken_as_resolved": "26%"}, "refractive index": {"bar": "missed, with an error in a change of 4.1% among films, against a bar of 3.5% and 19% for predicting no change", "least_change_taken_as_resolved": "7%"}, "dielectric constant κ": {"bar": "missed, with an error in a change of 37% (45% among films), against a bar of 15% and 90% for predicting no change", "least_change_taken_as_resolved": "57%"}, "Tauc gap": {"bar": "missed, with an error in a change of 23%, against a bar of 9% and 39% for predicting no change", "least_change_taken_as_resolved": "26%"}, "mean bond length": {"bar": "missed, with an error in a change of 2.7% among films, against a bar of 2% and 22% for predicting no change", "least_change_taken_as_resolved": "4%"}, "mean coordination number": {"bar": "missed, with an error in a change of 13% (15% among films), against a bar of 10% and 69% for predicting no change", "least_change_taken_as_resolved": "17%"}}}, "atoms_in_the_cell": {"K": 12, "O": 62, "Si": 28}, "density_g_per_cm3": 2.248, "youngs_modulus_gpa": 31.447, "mean_coordination": 4.75, "mean_bond_length_angstrom": 2.166, "formation_energy_ev_per_atom": -2.838, "static_dielectric_constant": 5.666, "refractive_index": 1.471, "tauc_gap_ev": 6.192, "bulk_modulus_gpa": 22.463, "shear_modulus_gpa": 12.413, "electronic_dielectric_constant": 2.138, "hse06_gap_between_levels_at_gamma_ev": 5.221, "failures": [], "structure_from_the_learned_potential": {"cubic_cell_side_angstrom": 11.893, "positions_angstrom": {"K": [[0.702, 6.688, 0.011], [9.247, 5.375, 9.386], [8.297, 1.515, 10.354], [3.622, 0.88, 9.203], [8.319, 7.269, 5.134], [2.416, 2.861, 1.204], [1.861, 3.729, 7.786], [9.771, 9.897, 0.047], [3.403, 9.729, 1.975], [3.897, 1.655, 4.46], [11.661, 11.1, 2.947], [6.824, 0.014, 1.881]], "O": [[5.536, 4.718, 1.676], [5.269, 9.74, 10.053], [9.719, 11.351, 8.799], [5.717, 5.73, 10.239], [3.068, 9.951, 8.558], [10.105, 7.382, 0.713], [4.817, 11.24, 3.502], [7.849, 9.575, 9.108], [6.005, 4.327, 6.69], [10.063, 9.234, 2.771], [0.183, 1.582, 0.233], [7.319, 3.399, 8.862], [11.643, 6.742, 9.469], [1.803, 2.41, 10.185], [8.527, 5.157, 0.528], [1.935, 10.513, 6.217], [8.801, 10.028, 6.653], [3.744, 7.645, 9.713], [7.708, 0.523, 6.537], [10.295, 8.78, 8.477], [5.491, 6.81, 6.328], [1.287, 11.71, 10.559], [5.349, 9.078, 5.033], [0.28, 0.582, 5.372], [5.586, 1.892, 7.373], [2.478, 3.578, 3.646], [5.897, 5.27, 4.255], [11.66, 6.988, 2.851], [11.486, 4.46, 3.322], [6.22, 11.538, 8.52], [11.009, 1.962, 2.473], [1.377, 5.871, 4.605], [0.957, 8.523, 7.764], [0.782, 10.087, 0.818], [5.774, 9.023, 7.601], [5.867, 7.203, 2.485], [3.489, 5.278, 10.895], [3.619, 5.954, 3.154], [9.631, 0.402, 0.719], [5.156, 3.233, 11.433], [7.441, 7.516, 0.4], [2.365, 1.221, 6.918], [8.89, 6.8, 2.659], [0.309, 11.579, 7.84], [10.405, 1.424, 7.164], [5.291, 11.513, 6.066], [9.691, 0.033, 4.966], [7.29, 2.863, 0.933], [4.763, 7.462, 0.203], [3.347, 8.319, 6.592], [4.929, 2.065, 1.916], [11.225, 1.393, 9.673], [2.833, 9.714, 11.138], [7.301, 10.748, 4.548], [3.631, 4.991, 5.617], [10.612, 6.202, 5.214], [10.385, 2.607, 4.879], [4.63, 3.688, 8.887], [9.854, 2.992, 0.326], [9.039, 3.648, 2.761], [5.976, 9.609, 1.221], [0.345, 9.244, 10.222]], "Si": [[6.045, 8.071, 1.094], [4.784, 4.35, 10.354], [1.325, 0.109, 6.59], [5.207, 5.326, 5.728], [10.597, 1.617, 0.91], [11.697, 5.904, 4.139], [0.725, 1.36, 10.603], [8.39, 11.245, 5.628], [9.205, 9.907, 8.236], [3.715, 9.263, 9.88], [10.922, 0.484, 8.385], [5.626, 10.652, 4.678], [1.23, 10.21, 11.22], [10.294, 7.746, 2.414], [4.445, 6.637, 10.772], [10.677, 1.195, 5.576], [5.672, 3.174, 1.129], [8.658, 3.681, 1.184], [10.5, 3.218, 3.381], [4.944, 8.316, 6.391], [2.256, 9.314, 7.265], [8.649, 6.677, 1.047], [6.197, 0.451, 7.098], [6.025, 3.362, 7.994], [6.289, 9.935, 8.816], [11.787, 8.222, 8.991], [2.696, 5.015, 4.2], [5.207, 5.778, 2.857]]}}, "structure_relaxed_by_dft": {"cubic_cell_side_angstrom": 11.84, "positions_angstrom": {"K": [[0.63, 6.635, 11.718], [9.922, 5.214, 7.764], [8.274, 1.564, 10.348], [3.639, 0.878, 9.272], [8.173, 7.582, 5.004], [2.334, 2.996, 1.224], [2.011, 3.829, 7.884], [9.668, 9.836, 0.016], [3.375, 9.713, 1.98], [3.894, 1.666, 4.491], [11.595, 11.006, 2.977], [6.843, 0.031, 1.895]], "O": [[5.435, 4.697, 1.611], [5.262, 9.648, 10.024], [9.725, 11.264, 8.805], [5.689, 5.705, 10.18], [3.093, 9.932, 8.505], [10.056, 7.345, 0.773], [4.808, 11.19, 3.486], [7.852, 9.499, 9.087], [5.988, 4.246, 6.613], [9.867, 9.231, 2.816], [0.183, 1.533, 0.334], [7.287, 3.249, 8.763], [11.755, 6.648, 9.202], [1.809, 2.397, 10.251], [8.441, 5.105, 0.597], [2.002, 10.582, 6.16], [8.773, 10.013, 6.626], [3.692, 7.586, 9.627], [7.66, 0.56, 6.5], [10.283, 8.695, 8.364], [5.488, 6.745, 6.289], [1.256, 11.628, 10.558], [5.456, 8.987, 4.974], [0.317, 0.686, 5.389], [5.467, 1.834, 7.308], [2.346, 3.531, 3.715], [5.826, 5.198, 4.192], [11.515, 7.062, 3.041], [11.346, 4.522, 3.348], [6.222, 11.462, 8.5], [10.957, 1.965, 2.575], [1.322, 5.859, 4.675], [0.982, 8.564, 7.606], [0.697, 9.923, 0.796], [5.795, 8.948, 7.565], [5.762, 7.167, 2.466], [3.461, 5.223, 10.835], [3.523, 5.877, 3.141], [9.593, 0.351, 0.845], [5.151, 3.175, 11.343], [7.386, 7.482, 0.412], [2.392, 1.319, 6.977], [8.795, 6.763, 2.684], [0.351, 11.564, 7.826], [10.36, 1.444, 7.203], [5.287, 11.373, 6.057], [9.69, 0.082, 4.971], [7.215, 2.811, 0.985], [4.707, 7.449, 0.173], [3.379, 8.345, 6.483], [4.808, 2.056, 1.904], [11.182, 1.384, 9.705], [2.81, 9.643, 11.089], [7.316, 10.726, 4.503], [3.597, 4.967, 5.618], [10.521, 6.115, 5.39], [10.313, 2.683, 4.965], [4.605, 3.675, 8.815], [9.799, 2.942, 0.421], [8.933, 3.598, 2.825], [5.933, 9.584, 1.227], [0.368, 9.152, 10.107]], "Si": [[5.986, 8.044, 1.083], [4.777, 4.316, 10.29], [1.369, 0.205, 6.597], [5.186, 5.267, 5.685], [10.546, 1.582, 1.015], [11.579, 5.91, 4.245], [0.724, 1.338, 10.646], [8.374, 11.241, 5.604], [9.195, 9.842, 8.203], [3.699, 9.205, 9.829], [10.902, 0.486, 8.403], [5.643, 10.583, 4.637], [1.2, 10.107, 11.164], [10.171, 7.75, 2.457], [4.406, 6.596, 10.702], [10.65, 1.251, 5.609], [5.595, 3.135, 1.11], [8.58, 3.636, 1.238], [10.411, 3.238, 3.44], [4.979, 8.267, 6.335], [2.306, 9.349, 7.173], [8.582, 6.629, 1.06], [6.153, 0.42, 7.075], [5.981, 3.284, 7.92], [6.291, 9.856, 8.794], [11.801, 8.171, 8.833], [2.618, 4.974, 4.238], [5.113, 5.732, 2.817]]}}, "run_times": ["melt and quench on the learned potential PET-MAD-S 1.6 (with VASP's single points, to correct its pressure), 6 runs (96 to 102 atoms): 4,442 to 5,546 s each on 4 vCPUs (AMD EPYC).", "r²SCAN+rVV10 relaxation in VASP, 6 runs (96 to 102 atoms): 857 to 1,317 s each on 16 vCPUs (AMD EPYC, Intel Xeon).", "r²SCAN response to a field in VASP, 4 runs (96 to 102 atoms): 1,361 to 2,295 s each on 16 vCPUs (AMD EPYC).", "r²SCAN+rVV10 force constants in VASP, 4 runs (96 to 102 atoms): 582 to 847 s each on 16 vCPUs (AMD EPYC, Intel Xeon).", "r²SCAN+rVV10 elastic constants in VASP, 6 runs (96 to 102 atoms): 963 to 1,535 s each on 16 vCPUs (AMD EPYC, Intel Xeon).", "HSE06 levels in VASP, 4 runs (96 to 102 atoms): 131 to 161 s each on 16 vCPUs (AMD EPYC, Intel Xeon).", "r²SCAN optical spectrum in VASP, 4 runs (96 to 102 atoms): 603 to 1,096 s each on 16 vCPUs (AMD EPYC).", "a step, with no result: 4,397 s on 16 vCPUs (AMD EPYC)."]}